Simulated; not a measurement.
{"formula": "DyPtBi", "space_group": "F-43m", "property": "Raman spectrum", "method": {"name": "harmonic modes at Γ, from force constants by perturbation theory in r²SCAN", "program": "Our DFT code, with our own scripts for the modes and their symmetries", "known_error": "In our tests on 8 metals, half of 23 measured Raman lines were met within 2.1%, but three were 13 to 15% off."}, "notes": ["Only a few kinds of bond are examined in naming a mode's motion, so it may also stretch others.", "The lines' areas aren't calculated.", "The k-points can move a metal's low modes far: in our tests a denser mesh raised one by half in one metal, and made a large imaginary one real in another.", "The vibrations are calculated without spin–orbit coupling, which can shift them with such heavy atoms.", "Our tests of these vibrations against measurement had no crystal with a partly filled 4f shell in the core.", "The remaining notes are on the crystal's structure and ground state.", "Dy is calculated as trivalent, with its 4f electrons held in the core, so their moment and levels are left out. Its PAW file is pslibrary's, regenerated with an added f projector that was set by agreement with VASP.", "The ground state's values with spin–orbit coupling are our DFT code's without it, plus the changes that VASP finds in r²SCAN, since our DFT code can't add it with our PAW files that hold 4f electrons in the core."], "caution": "Some of these results are doubtful; see the notes after them.", "structure": {"cell": {"a": 6.686}, "sites": [["Dy", "4a", 0, 0, 0], ["Pt", "4c", 0.25, 0.25, 0.25], ["Bi", "4b", 0.5, 0.5, 0.5]], "relaxed_in": "r²SCAN", "starting_structure": "a calculated one from the Materials Project"}, "values": {"lines_allowed_by_symmetry": 2, "strongest_line_cm-1": null, "strongest_line_percent_of_area": null, "strongest_line_efficiency_1e-9_per_cm_per_sr": null, "total_efficiency_1e-9_per_cm_per_sr": null, "lines": [{"frequency_cm-1": 113, "symmetry": "T2", "kinetic_energy_and_motion": "Bi 53%, Pt 47%; stretches Pt–Bi"}, {"frequency_cm-1": 131, "symmetry": "T2", "kinetic_energy_and_motion": "Dy 71%, Pt 19%"}], "optical_modes_by_where_symmetry_allows_them": {"Raman and infrared": "2T2"}}, "ground_state": {"method": "r²SCAN", "program": "our DFT code", "energy_above_hull_meV_per_atom": 0, "magnetic_order_without_4f_moments": "none"}, "notes_on_the_results": {"notes": ["In r²SCAN the crystal has no gap, so any laser would be in resonance.", "A separate calculation of its harmonic spectrum, by frozen waves, found no imaginary mode at its own wavevectors.", "The remaining notes are on the crystal's structure and ground state.", "The ground state's bands, in r²SCAN, touch or overlap only slightly, and that functional can close a real gap."]}, "run_times": {"this_property": ["Our DFT code, r²SCAN DFPT Γ-point phonons with their ground state (3 atoms, 14×14×14 k-mesh): 2.8 min on 16 vCPUs (Intel Xeon)."]}}